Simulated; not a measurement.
{"formula": "FeTa2Se5", "space_group": "Cmcm", "property": "one free layer's structure and bands, and the energy to peel it off the crystal", "method": {"name": "r²SCAN+rVV10", "program": "dft", "known_error": "Layers with moments or a Hubbard U are all but untested against measurement, and in our tests of r²SCAN+rVV10 on others its exfoliation energies lay within the wide scatter of measurements for three crystals and 35% under the one measurement for a fourth, and of gapless layers only graphene has been compared, whose work function it put 0.3 eV too low."}, "notes": ["The layer's values leave out spin–orbit coupling.", "The free layer keeps the order of spins that it has within the crystal, and no other was tried.", "r²SCAN can give a metal moments that the real one lacks, so the layer's may be false, and so may the bands that it has with them.", "The crystal's spins or orbitals distort it. The bulk structure given here averages that out, but the layer keeps it, and its strain and contacts are counted from the distorted crystal.", "The shortest contact between the crystal's layers is Se–Se.", "The layer was relaxed with about 14 Å of vacuum between its images, keeping its symmetry, and wasn't tested for distortions or unstable vibrations. Its cell is converged to about 0.3% by its stress, with any steps made between relaxations in fixed cells.", "The space group and the ground state are the bulk crystal's, as are the sizes of the errors in the later notes, though their warnings about the method hold for the layer too.", "The remaining notes are on the crystal's structure and ground state.", "r²SCAN+rVV10 can give a metal moments that are too large, or that the real one lacks, and can choose the wrong order."], "caution": "The crystal's structure or ground state is in some doubt; see the notes after the results.", "values": {"exfoliation_energy_meV_per_Å2": 20.3, "exfoliation_energy_meV_per_atom": 69, "layer_band_gap_eV": 0.0, "layer_work_function_eV": 5.21, "layer_magnetic_order": "antiferromagnetic", "layer_thickness_between_outermost_nuclei_Å": 4.53, "layer_strain_when_freed_percent": {"least": -0.4, "greatest": 0.0}, "layer_spacing_in_the_crystal_Å": 6.56, "shortest_contact_between_layers_Å": 3.66}, "structure": {"free_layer": {"layer_group_in_its_standard_setting": "p112/a", "cell": {"a": 13.799, "b": 16.031, "gamma": 102.63}, "columns": ["element", "x", "y", "height_Å", "moment_within_its_sphere_μB"], "atoms": [["Fe", 0.1291, 0.75, -0.723, -2.36], ["Fe", 0.3709, 0.75, -0.723, -2.36], ["Fe", 0.6291, 0.75, -0.723, 2.36], ["Fe", 0.8709, 0.75, -0.723, 2.36], ["Fe", 0.1291, 0.25, 0.723, -2.36], ["Fe", 0.3709, 0.25, 0.723, -2.36], ["Fe", 0.6291, 0.25, 0.723, 2.36], ["Fe", 0.8709, 0.25, 0.723, 2.36], ["Ta", 0.2142, 0.6102, -0.417, 0.22], ["Ta", 0.2858, 0.8898, -0.417, 0.22], ["Ta", 0.7142, 0.6102, -0.417, -0.22], ["Ta", 0.7858, 0.8898, -0.417, -0.22], ["Ta", 0.0377, 0.8949, -0.382, 0.01], ["Ta", 0.4623, 0.6051, -0.382, 0.01], ["Ta", 0.5377, 0.8949, -0.382, -0.01], ["Ta", 0.9623, 0.6051, -0.382, -0.01], ["Ta", 0.0377, 0.3949, 0.382, 0.01], ["Ta", 0.4623, 0.1051, 0.382, 0.01], ["Ta", 0.5377, 0.3949, 0.382, -0.01], ["Ta", 0.9623, 0.1051, 0.382, -0.01], ["Ta", 0.2142, 0.1102, 0.417, 0.22], ["Ta", 0.2858, 0.3898, 0.417, 0.22], ["Ta", 0.7142, 0.1102, 0.417, -0.22], ["Ta", 0.7858, 0.3898, 0.417, -0.22], ["Se", 0.1518, 0.864, -2.263, 0.01], ["Se", 0.3482, 0.636, -2.263, 0.01], ["Se", 0.6518, 0.864, -2.263, -0.01], ["Se", 0.8482, 0.636, -2.263, -0.01], ["Se", 0.096, 0.6356, -2.262, 0.0], ["Se", 0.4039, 0.8644, -2.262, 0.0], ["Se", 0.596, 0.6356, -2.262, 0.0], ["Se", 0.904, 0.8644, -2.262, 0.0], ["Se", 0.0769, 0.051, -1.36, 0.0], ["Se", 0.4231, 0.449, -1.36, 0.0], ["Se", 0.5769, 0.051, -1.36, 0.0], ["Se", 0.9231, 0.449, -1.36, 0.0], ["Se", 0.175, 0.4501, -1.35, 0.01], ["Se", 0.325, 0.0499, -1.35, 0.01], ["Se", 0.675, 0.4501, -1.35, -0.01], ["Se", 0.825, 0.0499, -1.35, -0.01], ["Se", 0.25, 0.25, -1.005, -0.01], ["Se", 0.75, 0.25, -1.005, 0.01], ["Se", 0.0, 0.25, -0.897, 0.0], ["Se", 0.5, 0.25, -0.897, 0.0], ["Se", 0.0, 0.75, 0.897, 0.0], ["Se", 0.5, 0.75, 0.897, 0.0], ["Se", 0.25, 0.75, 1.005, -0.01], ["Se", 0.75, 0.75, 1.005, 0.01], ["Se", 0.175, 0.9501, 1.35, 0.01], ["Se", 0.325, 0.5499, 1.35, 0.01], ["Se", 0.675, 0.9501, 1.35, -0.01], ["Se", 0.825, 0.5499, 1.35, -0.01], ["Se", 0.0769, 0.551, 1.36, 0.0], ["Se", 0.4231, 0.949, 1.36, 0.0], ["Se", 0.5769, 0.551, 1.36, 0.0], ["Se", 0.9231, 0.949, 1.36, 0.0], ["Se", 0.096, 0.1356, 2.262, 0.0], ["Se", 0.4039, 0.3644, 2.262, 0.0], ["Se", 0.596, 0.1356, 2.262, 0.0], ["Se", 0.904, 0.3644, 2.262, 0.0], ["Se", 0.1518, 0.364, 2.263, 0.01], ["Se", 0.3482, 0.136, 2.263, 0.01], ["Se", 0.6518, 0.364, 2.263, -0.01], ["Se", 0.8482, 0.136, 2.263, -0.01]], "relaxed_in": "r²SCAN+rVV10"}, "bulk_crystal": {"cell": {"a": 3.464, "b": 13.12, "c": 15.652}, "sites": [["Fe", "4c", 0, 0.1971, 0.25], ["Ta", "8f", 0, 0.2789, 0.6078], ["Se", "4c", 0, 0.8245, 0.25], ["Se", "8f", 0, 0.0798, 0.1361], ["Se", "8f", 0, 0.3536, 0.0497]], "relaxed_in": "r²SCAN+rVV10", "starting_structure": "a calculated one from the Open Quantum Materials Database"}}, "ground_state": {"method": "r²SCAN+rVV10", "program": "dft", "energy_above_hull_meV_per_atom": 19, "magnetic_order": "antiferromagnetic"}, "notes_on_the_results": {"notes": ["The layer's bands touch or nearly do, so in this method any gap is under 0.05 eV.", "The cell given is the layer's magnetic one, with 2 times the area of its chemical cell.", "The remaining notes are on the crystal's structure and ground state.", "In its magnetic order, a distortion shifts atoms by up to 0.06 Å, which is averaged out in the structure that is given.", "The ground state's bands, in r²SCAN+rVV10, touch or overlap only slightly, and that functional can close a real gap."]}, "run_times": {"this_property": ["r²SCAN+rVV10 single point, 12 runs (64 atoms, spin-polarised): from 2.6 min (16 k-points, cell with vacuum) to 9.6 min (160 k-points) on 16 vCPUs, summing to 83 min.", "r²SCAN+rVV10 relaxation in a fixed cell, 5 runs (64 atoms, 16 k-points, spin-polarised, cell with vacuum): from 2.8 min to 8.9 min (both of those: 6 steps) on 16 vCPUs, summing to 23 min.", "r²SCAN+rVV10 single point with band energies, 3 runs (64 atoms, 16 k-points, spin-polarised, cell with vacuum): from 6.0 min (bands at 17 k-points) to 11 min (bands at 55 k-points) on 16 vCPUs (AMD EPYC), summing to 27 min.", "Together these used 35 vCPU-hours."]}}